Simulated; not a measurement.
{"formula": "LaYSbTe", "space_group": "R3m", "property": "orbital make-up of the electronic states", "method": {"name": "r²SCAN+rVV10, with Löwdin's projections of the states", "program": "our DFT code", "known_error": "In our tests on 61 crystals, our DFT code and VASP agreed within 0.05 eV on a centre and 1 point on a share nine times in ten, but another choice of orbitals often changes a share by 10 to 60% of itself, and typically moves a centre by 0.1 eV, or by 0.3 for an early metal's d and 0.7 for a metal's p."}, "notes": ["Our DFT code projects the states on free atoms' orbitals, made orthogonal by Löwdin's method, and our own script averages over energy, so counts and shares are approximate.", "A shell's centre is the mean energy of the middle 80% of its filled states, over all its element's atoms, and its marks are the means around their 10% and 90% points. Its count includes its share of the bonds, so a formally empty shell has one too.", "Energies are from the Fermi level, and states are counted down to −12 eV, or −17 for La 5d, Y 4d, Sb 5s, Sb 5p, Te 5s and Te 5p. A shell may have gaps between its marks, so its centre is a mean and needn't be a level. Weight in a distant band can pull a mark far out, and the centre too.", "Densities of states are of both spins, and are converged to about 5%, except beside narrow peaks and in dips. Those at the Fermi level are averaged over about 0.1 eV, so beside a steep edge they take in its tail.", "The rest of the states lies in shells that aren't named, such as most elements' outer s, or in no orbital, as between the atoms. Most metals' empty p shells aren't projected on, so their neighbours' counts and shares take in part of that weight.", "The d shells of La and Y are wide enough to take in part of the neighbours' states, so their weight in the filled states and at the Fermi level can be too high.", "The f shell of La is empty in the free atom, so its count is mixed in from other states, and its weight in the filled states and at the Fermi level depends much on the projection.", "These states are calculated without spin–orbit coupling, which would split Sb 5p and Te 5p."], "values": {"filled_shells": {"La 5d": {"electrons_per_atom": 2.1, "centre_eV": null, "lower_mark_eV": null, "upper_mark_eV": -0.4}, "La 4f": {"electrons_per_atom": 0.2, "centre_eV": -2.07, "lower_mark_eV": -4.4, "upper_mark_eV": -0.2}, "Y 4d": {"electrons_per_atom": 2.0, "centre_eV": null, "lower_mark_eV": null, "upper_mark_eV": -0.5}, "Sb 5s": {"electrons_per_atom": 1.5, "centre_eV": -9.63, "lower_mark_eV": -9.9, "upper_mark_eV": -9.2}, "Sb 5p": {"electrons_per_atom": 3.8, "centre_eV": -2.74, "lower_mark_eV": -4.1, "upper_mark_eV": -2.1}, "Te 5s": {"electrons_per_atom": 1.6, "centre_eV": -12.4, "lower_mark_eV": -12.6, "upper_mark_eV": -12.1}, "Te 5p": {"electrons_per_atom": 4.5, "centre_eV": -4.12, "lower_mark_eV": -5.0, "upper_mark_eV": -2.9}}, "states_at_the_fermi_level_per_eV_per_atom": 0.42, "mean_states_per_eV_per_atom_in_ranges_from_the_fermi_level": {"−1.5 to 0 eV": 0.17, "−0.3 to 0 eV": 0.36, "0 to 0.3 eV": 0.47, "0 to 1.5 eV": 1.35}, "shares_at_the_fermi_level_percent": {"La 5d": 40, "Y 4d": 37, "La 4f": 8, "Sb 5p": 5, "Te 5p": 4, "the rest": 5}, "states_at_the_fermi_level_per_eV_per_atom_of_its_element": {"La 5d": 0.67, "La 4f": 0.14, "Y 4d": 0.62, "Sb 5s": 0.003, "Sb 5p": 0.078, "Te 5s": 0.003, "Te 5p": 0.071}}, "structure": {"cell": {"a": 4.472, "c": 21.979}, "sites": [["La", "3a", 0, 0, 0], ["Y", "3a", 0, 0, 0.4935], ["Sb", "3a", 0, 0, 0.7517], ["Te", "3a", 0, 0, 0.2417]], "relaxed_in": "r²SCAN+rVV10", "starting_structure": "a calculated one from the Alexandria database"}, "ground_state": {"method": "r²SCAN+rVV10", "program": "our DFT code", "energy_above_hull_meV_per_atom": 13, "magnetic_order": "none"}, "notes_on_the_results": {"notes": ["Part of La 5d lies far down, among the s bands, which pull its lower mark down to −8.1 eV, and can pull its centre too, which comes out at −3.07 eV, so neither is given as a value.", "Part of Y 4d lies far down, among the s bands, which pull its lower mark down to −8.2 eV, and can pull its centre too, which comes out at −3.13 eV, so neither is given as a value.", "Within 1.5 eV of the Fermi level the density of states, per eV and atom and averaged over about 0.1 eV, is highest (6.17) at the upper end of that range. Within 1.5 eV of the Fermi level it is lowest (0.010) at −1.35 eV."]}, "run_times": {"this_property": ["Our DFT code, r²SCAN+rVV10 single point with density of states (4 atoms, 9×9×9 k-mesh, 17×17×17 k-mesh for the density of states): 26 s on 16 vCPUs (AMD EPYC)."]}}